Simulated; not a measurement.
{"material": "amorphous Sb₄₃Se₅₇", "nominal_atomic_percent": {"Sb": 43.0, "Se": 57.0}, "how_its_cells_were_made": "A learned potential (a NEP) cooled 6 melts of about 100 atoms (starting temperature 1200 K) at 0.7 to 2.1 K/ps, under 0.3 GPa, and another, PET-MAD, annealed them. VASP, in r²SCAN+rVV10 without spin, then relaxed each glass's atoms and volume at 0 K. The melts were cooled under a load, which was chosen to bring six trial glasses near their measured densities. So fast a quench leaves more disorder than a real glass has, and the composition may really crystallise or unmix.", "cell": "Number 6 of 6. One cell's values scatter about the glass's.", "atoms_in_the_cell": {"Sb": 44, "Se": 58}, "structure": {"method": "A learned potential's quench, last relaxed in r²SCAN+rVV10 by our DFT code.", "cubic_cell_side_angstrom": 14.556, "positions_angstrom": {"Sb": [[2.34, 13.36, 6.12], [12.63, 9.22, 0.91], [6.05, 2.47, 14.45], [8.97, 8.93, 8.98], [12.07, 3.37, 12.46], [5.54, 7.38, 5.15], [3.72, 2.62, 6.12], [9.62, 10.67, 13.17], [1.74, 7.62, 7.98], [14.03, 4.32, 7.04], [7.36, 3.58, 10.44], [4.26, 5.42, 12.62], [8.71, 0.33, 3.19], [0.17, 0.15, 9.1], [5.92, 14.28, 8.38], [3.37, 13.36, 11.92], [7.11, 4.82, 6.33], [13.59, 4.72, 0.07], [13.07, 10.32, 6.87], [0.7, 7.1, 1.77], [10.57, 6.54, 8.54], [8.78, 8.59, 3.84], [5.38, 8.0, 10.16], [11.8, 12.37, 10.18], [8.96, 0.22, 12.46], [6.37, 12.42, 0.29], [13.42, 9.05, 10.72], [0.16, 11.23, 3.55], [9.94, 2.78, 0.81], [2.4, 3.52, 1.09], [6.47, 11.78, 4.41], [1.15, 2.19, 10.98], [0.4, 0.51, 13.29], [3.05, 13.72, 2.23], [2.3, 6.75, 4.18], [9.74, 3.95, 5.28], [10.24, 6.52, 13.66], [9.06, 13.98, 6.88], [11.7, 0.55, 6.26], [3.31, 11.48, 8.27], [11.91, 13.05, 0.83], [14.45, 1.83, 3.94], [2.12, 9.96, 12.92], [6.23, 8.24, 14.41]], "Se": [[6.68, 6.64, 12.35], [3.61, 7.99, 13.96], [4.01, 10.95, 11.27], [7.94, 1.33, 5.48], [3.72, 12.0, 0.27], [13.91, 4.33, 4.41], [9.05, 12.35, 4.84], [13.04, 7.44, 8.69], [5.41, 3.8, 4.56], [3.29, 1.33, 0.05], [8.56, 1.31, 10.1], [4.07, 8.42, 3.26], [7.22, 10.26, 2.42], [7.29, 9.26, 5.89], [10.65, 6.44, 5.96], [6.23, 3.05, 8.1], [8.4, 3.38, 13.35], [12.75, 6.95, 13.12], [11.94, 11.12, 2.68], [5.97, 13.89, 2.68], [6.83, 10.27, 12.92], [2.98, 11.73, 4.18], [12.36, 0.87, 12.96], [12.11, 0.29, 9.39], [6.41, 14.23, 12.81], [3.88, 5.98, 9.95], [0.04, 10.74, 8.92], [4.06, 8.82, 7.52], [9.32, 12.94, 0.45], [11.33, 0.97, 3.69], [5.19, 2.87, 11.81], [1.42, 4.42, 13.34], [1.18, 8.03, 11.41], [5.91, 11.71, 8.02], [0.75, 8.25, 5.62], [10.82, 5.16, 1.37], [0.75, 12.87, 11.71], [3.45, 14.27, 9.38], [0.43, 1.87, 7.06], [4.76, 0.07, 6.0], [2.58, 1.9, 3.85], [10.17, 8.68, 11.28], [9.26, 12.56, 10.9], [10.88, 11.35, 7.93], [10.91, 2.86, 7.31], [14.35, 2.26, 1.34], [5.02, 4.73, 0.77], [13.73, 3.78, 10.54], [12.46, 11.52, 13.37], [9.73, 8.6, 0.62], [7.43, 6.44, 3.44], [0.86, 9.63, 1.13], [13.0, 7.54, 2.95], [7.31, 6.87, 8.89], [2.0, 5.05, 7.4], [7.91, 2.8, 2.37], [0.34, 13.34, 2.1], [13.9, 12.56, 5.79]]}}, "density": {"method": "The volume that VASP's r²SCAN+rVV10 gave after the learned potential's quench.", "known_error": "It was about 4% under the measured density in 32 chalcogenide glasses and films.", "g_per_cm3": 5.35}, "thermal_conductivity": {"method": "Calculated by the harmonic theory of Allen and Feldman, in r²SCAN+rVV10 without spin, by our plane-wave PAW DFT code. That relaxed the cell's atoms again at its volume, to 0.003 eV/Å, and found its force constants by perturbation theory, at 300 eV and Γ. They were interpolated to 4×4×4 wavevectors, with the long-ranged forces of the Born charges. A mode's diffusivity sums its couplings to the others by the heat flux, and we gave that sum's delta function a Gaussian's standard deviation of 0.32 meV, which is four spacings of the lower half of the modes. The modes have Bose–Einstein statistics, and the structure is frozen at every temperature. Anharmonicity, the long free paths of sound waves, any electrons' heat and a film's interfaces are left out.", "known_error": "It usually reads low, and it failed its check on changes. For about 35 chalcogenide glasses and films at room temperature, it gave a median of about 0.75 of the measured value, and 0.6 to 1.15 for eight in ten. Most bulk selenides read about 0.7, as did Ge₂Sb₂Te₅, the best-measured film, while one laboratory's films and two Te-rich glasses mostly read high. It followed the changes among bulk Ge–Ga–Se glasses, but among like tellurides it did worse than assuming none. Other temperatures are unchecked, and many such glasses soften or crystallise below 600 K.", "cautions": ["Some of these results are doubtful; see the notes after them."], "at_300_k_w_per_m_k": 0.23, "along_x_y_and_z_at_300_k_w_per_m_k": [0.261, 0.212, 0.217], "by_temperature_w_per_m_k": {"100 K": 0.204, "150 K": 0.219, "200 K": 0.225, "250 K": 0.228, "300 K": 0.23, "400 K": 0.231, "500 K": 0.232, "600 K": 0.233}, "notes_on_the_results": {"cautions": ["In this cell, some interpolated modes away from Γ are imaginary, and are left out."]}}, "dielectric_response": {"method": "Perturbation theory in r²SCAN+rVV10 by our DFT code, on one shifted k-point, with the ions' part from the harmonic modes at Γ. One soft mode can dominate that part in a cell.", "known_error": "These weren't checked against measurements, and defect levels in a quenched cell's gap can inflate them. In 99 chalcogenide cells the electronic constant was a median 6% above that of a method in VASP, and the static one 9%. In this cell, the program warned that the k-points may be too few for this response.", "electronic_dielectric_constant": 12.4, "static_dielectric_constant": 35.1, "mean_born_charges_e": {"Sb": 3.3, "Se": -2.5}}, "notes_on_the_results": {"remarks": ["1 of the 6 melts showed Bragg peaks at first, and ended amorphous only when cooled again, faster."]}, "run_times": ["r²SCAN+rVV10 relaxation, perturbation theory with a field and Allen–Feldman sums in our DFT code (102 atoms): 1,312 s on 16 vCPUs (AMD EPYC)."]}